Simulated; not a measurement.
{"formula": "CuScF5", "space_group": "C2/c", "property": "relaxed structure and formation energy", "method": {"name": "r²SCAN", "program": "dft", "known_error": "On oxides and halides in our tests, it missed measured formation enthalpies by 0.07 eV per atom and volumes by 1% on average. Its competing phases and elements may have used one too. Put on one zero, their energies agreed within 0.13 meV per atom in nine of ten, but about one magnetic run in fifty ended in another state."}, "notes": ["A learned potential took the relaxation's first steps, and DFT finished it. No distortion of lower symmetry was looked for, except any that an order of spins or orbitals brings, so the crystal may be unstable against one.", "The hull is built from a list of measured and predicted phases of these elements, in the same method. Most of those were relaxed by a learned potential and then loosely by DFT, which in a few left the potential's cell as it was.", "In our tests the cohesive energies of 22 transition metals missed by 0.4 eV per atom on average, and a compound carries its elements' errors in proportion.", "A label such as F1 counts that element's sites, in the structure's order.", "The formation energy is relative to fcc Cu, hcp Sc (ferromagnetic in r²SCAN, unlike the real metal; the moments lower that metal by about 40 meV per Sc atom) and F₂ molecules.", "Our list of phases has no other structure of this formula, so none was compared.", "r²SCAN can choose the wrong magnetic order, or give one to a crystal that really has none."], "caution": "Some of these results are doubtful; see the notes after them.", "structure": {"cell": {"a": 8.229, "b": 6.948, "c": 6.753, "beta": 111.52}, "sites": [["Cu", "4a", 0, 0, 0], ["Sc", "4e", 0, 0.445, 0.25], ["F", "4e", 0, 0.1321, 0.25], ["F", "8f", 0.015, 0.3335, 0.9582], ["F", "8f", 0.2394, 0.0494, 0.6353]], "relaxed_in": "r²SCAN", "before_relaxation": {"source": "a calculated one from the Alexandria database", "space_group": "C2/c", "cell": {"a": 8.309, "b": 7.114, "c": 6.802, "beta": 111.43}, "sites": [["Cu", "4a", 0, 0, 0], ["Sc", "4e", 0, 0.4463, 0.25], ["F", "4e", 0, 0.1329, 0.25], ["F", "8f", 0.0143, 0.3359, 0.9584], ["F", "8f", 0.2399, 0.0495, 0.6361]]}}, "values": {"formation_energy_eV_per_atom": -3.184, "energy_above_hull_meV_per_atom": 33, "cohesive_energy_eV_per_atom": 4.94, "band_gap_eV": 1.75, "gap_is_direct": false, "least_direct_gap_eV": 1.77, "density_g_per_cm3": 3.76, "volume_Å3_per_atom": 12.83, "magnetic_order": "antiferromagnetic", "kind_of_order_is_decided_in_this_method": true, "net_moment_μB_per_formula_unit": 0.0, "dimensions_of_bonding": 3, "is_polar": false, "nearest_neighbours_Å": {"Cu–F": 1.87, "Sc–F": 2.0}, "neighbours": {"Cu": "6 F (2 at 1.87, 2 at 1.92 and 2 at 2.34 Å)", "Sc": "7 F at 2.00 to 2.17 Å [ScF₇ pentagonal bipyramid]", "F1": "2 Cu at 1.92 Å (123° apart) and 1 Sc at 2.17 Å", "F2": "2 Sc at 2.06 and 2.16 Å and 1 Cu at 2.34 Å", "F3": "1 Cu at 1.87 Å and 1 Sc at 2.00 Å (Cu–F–Sc 169°)"}, "shortest_distances_of_other_pairs_Å": {"Cu–Cu": 3.38, "Sc–Sc": 3.46, "Cu–Sc": 3.52}, "lowest_mixture_of_other_formulas": [{"formula": "ScF3", "space_group": "Pm-3m", "share_of_atoms": 0.571, "formation_energy_eV_per_atom": -4.256, "structure_is_from": "the Materials Project"}, {"formula": "CuF2", "space_group": "P2_1/c", "share_of_atoms": 0.429, "formation_energy_eV_per_atom": -1.833, "structure_is_from": "the Materials Project"}], "energy_above_that_mixture_meV_per_atom": 33}, "notes_on_the_results": {"notes": ["Through its 6 F, Cu shares edges with 2 Sc, and corners with 2 Cu (Cu–F–Cu 123°) and 4 Sc. Through its 7 F, Sc shares edges with 2 Cu and 2 Sc, and corners with 4 Cu.", "The band gap is indirect, from the zone-boundary point k = (0.5, 0.5, 0) to a point near k = (0.73, 0.07, −0.33). The least direct gap lies at the zone-boundary point k = (0.5, 0.5, 0). Here k is in the reciprocal axes of the conventional cell.", "Without a U, the gap in r²SCAN of a compound with moments on an open d shell can be several times too narrow."]}, "run_times": {"relaxation_and_ground_state": ["The learned potential PET-MAD, first guess at the structure, which DFT may not use (14 atoms): 15 s on 4 vCPUs (AMD EPYC).", "r²SCAN single point, 7 runs (14 atoms): from 9 s (60 k-points, light settings) to 16 s (60 k-points, spin-polarised, light settings) on 4 vCPUs, summing to 93 s.", "r²SCAN single point, 7 runs (spin-polarised): from 8 s (28 atoms, 30 k-points, light settings) to 19 s (14 atoms, 243 k-points) on 16 vCPUs (AMD EPYC), summing to 87 s.", "r²SCAN relaxation (14 atoms, 60 k-points, spin-polarised, 6 steps): 11 s on 16 vCPUs (AMD EPYC).", "r²SCAN single point with band energies, 2 runs (14 atoms, 243 k-points, spin-polarised): 26 s (bands at 145 k-points) and 39 s (bands at 191 k-points) on 16 vCPUs (AMD EPYC).", "Together these used 51 vCPU-minutes."]}}